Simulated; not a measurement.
{"formula": "ZnAs2O4", "space_group": "P2_1/c", "property": "point defect", "of": {"defect": "Dy on Zn's site"}, "method": {"name": "HSE06 supercell at one k-point, with the atoms held where r²SCAN+rVV10 left them after a search in PBEsol, and corrected for its size, with the 4f electrons of Dy held in the core, as many as Dy³⁺ has", "program": "VASP 6.6.1, with our DFT code for the band gap and the permittivities, and pydefect 0.10.1 for the correction", "known_error": "This sort of defect wasn't checked systematically, but donors' levels deeper than 0.1 eV were 0.3 eV from measured ones on average, and anion vacancies' 0.5 eV; any level at which the 4f shell of Dy gains or loses an electron is missing, and so is any charge that needs one."}, "notes": ["Charges from +1 to −1 were calculated, in a supercell of 112 atoms whose images lie 10.0 Å apart. There, at one mean-value k-point, away from Γ, VASP relaxed ten defect structures with PBEsol, and then, with r²SCAN+rVV10, the best at each charge that the defect held. A relaxation stops, often at its first step in the second functional, once it is predicted to gain under 4 meV more in the first or 8 meV in the second, and that gain is counted. One that runs out of steps may have up to 50 meV left. The size correction (after Kumagai and Oba) uses a static permittivity of 6.7 to 9.8 by axis.", "The 4f electrons of Dy are held in the core, so any band edge, level or trapping that they would bring is left out.", "Only the nearest neighbours are listed, so longer bonds may be left out.", "The remaining notes are on the crystal's structure and ground state.", "The gap in r²SCAN+rVV10 is typically 20 to 30% too narrow, by our tests."], "caution": "Some of these results are doubtful; see the notes after them.", "values": {"host_band_gap_eV": 4.84, "stable_charges": [1, 0, -1], "transition_levels": [{"charges": "+1/0", "above_valence_band_eV": 3.68, "below_conduction_band_eV": 1.17}, {"charges": "0/-1", "above_valence_band_eV": 3.75, "below_conduction_band_eV": 1.09}]}, "structure": {"cell": {"a": 4.531, "b": 4.989, "c": 17.469, "beta": 91.07}, "sites": [["Zn", "4e", 0.2452, 0.0122, 0.2487], ["As", "4e", 0.0094, 0.7267, 0.0906], ["As", "4e", 0.4926, 0.7175, 0.9068], ["O", "4e", 0.0093, 0.2346, 0.8091], ["O", "4e", 0.1097, 0.6204, 0.9117], ["O", "4e", 0.3915, 0.6295, 0.0836], ["O", "4e", 0.496, 0.2372, 0.6936]], "relaxed_in": "r²SCAN+rVV10", "starting_structure": "a measured one from the Crystallography Open Database"}, "ground_state": {"method": "r²SCAN+rVV10", "program": "our DFT code", "energy_above_hull_meV_per_atom": 0, "magnetic_order": "none"}, "notes_on_the_results": {"notes": ["VASP then ran HSE06 on three of the defect's structures and on the perfect cell, with the atoms held. Those are the states that were stable in r²SCAN or might become so, and the hybrid hasn't tested any other charge. The valence-band top is the perfect cell's highest level, moved by r²SCAN's step from its k-point to the true top, and the gap of 4.8 eV is HSE06's by our DFT code.", "As the Fermi level rises through the gap, the defect's charge goes from +1 to 0, then −1. (+1/0) lies 3.68 eV above the valence-band top and 1.17 eV below the conduction-band bottom. (0/−1) lies 3.75 eV above the valence-band top and 1.09 eV below the conduction-band bottom.", "Counting from the valence-band top, the study from r²SCAN+rVV10's energies, in the same gap, has (+1/0) at 3.48 eV; (0/−1) at 3.63 eV.", "At a charge of +1, it has 5 O at 2.15 to 2.47 Å, where Zn had 4 O at 1.96 Å. At a charge of 0, with one unpaired electron and 62% of the atoms' spin on one As, it has 5 O at 2.19 to 2.29 Å, where Zn had 4 O at 1.96 Å, and lies 0.5 Å off the site, and one As atom has moved 0.7 Å away from the defect's site. At a charge of −1, it has 5 O at 2.17 to 2.32 Å, where Zn had 4 O at 1.96 Å, and lies 0.6 Å off the site, and one As atom has moved 1.0 Å away from the defect's site.", "The charge 0 is stable by only 0.03 eV, which is within this method's error, so it may not be stable at all. HSE06 often makes so wide a gap too narrow, by a few tenths of an eV or, in the widest, by over 2 eV, so levels may lie further from one edge or both than is given, and one just inside the true gap may be missed.", "The remaining notes are on the crystal's structure and ground state.", "An estimate puts this formula's other structure higher. It rests on a stored DFT result in our DFT code's r²SCAN+D4, shifted by a fit to the scale of our DFT code's r²SCAN+rVV10. Only the shift depends on a structure that a learned potential relaxed."]}, "run_times": {"this_property": ["Our DFT code, r²SCAN single point, 2 runs (28 atoms): 12 s (24 k-points) and 58 s (96 k-points) on 4 vCPUs (Intel Xeon).", "Our DFT code, r²SCAN single point with band energies, 4 runs (28 atoms): from 17 s (50 k-points, bands at 4 k-points) to 98 s (24 k-points, bands at 32 k-points) on 4 vCPUs, summing to 4.3 min.", "Our DFT code, HSE06 single point with band energies (28 atoms, 18 k-points, bands at 2 k-points): 3.2 min on 16 vCPUs (Intel Xeon Platinum 8124M).", "Our DFT code, r²SCAN DFPT Γ-point phonons, permittivity and Born charges with their ground state (28 atoms, 24 k-points, further k-points of its own for the field's response): 3.6 min on 4 vCPUs (AMD EPYC).", "pydefect, finite-size charge corrections, 11 runs: 2 to 4 s each on 4 vCPUs (AMD EPYC), summing to 35 s.", "Its runs, timed or not, include those on the perfect crystal, and the semilocal search for the defect's structures."]}}